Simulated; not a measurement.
{"formula": "Zr5Ge2Bi2", "space_group": "Cmce", "property": "Bader charges", "method": {"name": "r²SCAN, with Bader's analysis of the density", "program": "our DFT code", "known_error": "In our tests on over 100 crystals, our DFT code's and VASP's mean charges of an element differed by 0.01 e in the median, and by about 0.3 e at most, in perchlorates, where our DFT code's match a calculation with all the electrons."}, "notes": ["Sites are numbered by element in the order of the structure's list, and are given only where an element's atoms differ by 0.05 e or more.", "A Bader charge is not an oxidation state: in a salt it's usually smaller, and in an alloy it also counts how the atoms share the space.", "Our own script averages the atoms' charges, and gives any maximum of the density on a bond between two like atoms of a non-metal or metalloid to those atoms.", "Electrons between the atoms, as in an electride, count as an atom's unless the density has a maximum there.", "The values leave out spin–orbit coupling."], "structure": {"cell": {"a": 14.588, "b": 7.419, "c": 7.366}, "sites": [["Zr", "4a", 0, 0, 0], ["Zr", "16g", 0.122, 0.1622, 0.3324], ["Ge", "8f", 0, 0.1316, 0.6302], ["Bi", "8d", 0.2086, 0, 0]], "relaxed_in": "r²SCAN", "starting_structure": "a calculated one from the Alexandria database"}, "values": {"mean_charges_e": {"Zr": 1.25, "Ge": -1.69, "Bi": -1.43}, "charges_of_unlike_sites_e": {"Zr1": 1.05, "Zr2": 1.3}, "mean_basin_volumes_Å3": {"Zr": 16.7, "Ge": 23.8, "Bi": 34.0}}, "ground_state": {"method": "r²SCAN", "program": "our DFT code", "energy_above_hull_meV_per_atom": 0, "magnetic_order": "none"}, "run_times": {"this_property": ["Our DFT code, r²SCAN single point with Bader charges (18 atoms, 256 k-points): 32 s on 16 vCPUs (AMD EPYC)."]}}